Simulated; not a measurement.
{"formula": "Na4Y3UTe8", "space_group": "R-3m", "property": "altermagnetism and spin splitting", "method": {"name": "r²SCAN+rVV10", "program": "dft", "known_error": "Its classing of a given order agreed with a second analysis for all 137 antiferromagnets in our tests, so it is as sure as the calculated order and structure."}, "notes": ["These values belong to the calculated collinear order, which may well not be the real one, and another order would have others.", "The values leave out spin–orbit coupling.", "The remaining notes are on the crystal's structure and ground state.", "A partly filled 5f shell has several states in r²SCAN, and a calculation can end in one that is up to 0.1 eV per atom above the lowest, with another gap and another ranking of the magnetic orders.", "The moments on uranium are the spins alone, without the orbital moment, which opposes the spin and is usually as large or larger. The real moments on uranium, and their order, may be quite different, or they may vanish.", "The ground state's band edges weren't searched for again with spin–orbit coupling, so its gap with that may be too wide. The ground state's two gaps alone don't show whether spin–orbit coupling has inverted the bands.", "With spin–orbit coupling a gap in r²SCAN+rVV10 is usually too narrow, unless the bands are inverted, so it needn't be nearer the real one than the gap without.", "r²SCAN+rVV10 can choose the wrong magnetic order, or give one to a crystal that really has none."], "caution": "The crystal's structure or ground state is in some doubt; see the notes after the results.", "values": {"is_altermagnet": false, "largest_spin_moment_within_a_sphere_μB": 2.79}, "structure": {"cell": {"a": 8.854, "c": 22.301}, "sites": [["Na", "3a", 0, 0, 0], ["Na", "9e", 0.5, 0, 0], ["Y", "9d", 0.5, 0, 0.5], ["U", "3b", 0, 0, 0.5], ["Te", "6c", 0, 0, 0.245], ["Te", "18h", 0.1636, 0.8364, 0.0872]], "relaxed_in": "r²SCAN+rVV10", "starting_structure": "a calculated one from the Alexandria database"}, "ground_state": {"method": "r²SCAN+rVV10", "program": "dft", "energy_above_hull_meV_per_atom": 3, "magnetic_order": "antiferromagnetic", "kind_of_order_is_decided_in_this_method": false}, "notes_on_the_results": {"notes": ["In the calculated order, spins are opposed in 2/3 of the U–U pairs at 8.85 Å and in 2/3 at 9.02 Å. The real crystal's pattern can be another.", "It isn't an altermagnet, since a translation takes one spin's atoms to the other's, which makes the two spins' bands the same at every k-point. None of the orders that were searched is one.", "The remaining notes are on the crystal's structure and ground state.", "In r²SCAN+rVV10, a gap as narrow as this crystal's is often half the real one, or less."]}}